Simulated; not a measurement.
{"formula": "MgZrP2", "space_group": "R-3m", "property": "plasma frequency and Fermi velocity", "method": {"name": "r²SCAN", "program": "The DFT code and BoltzTraP2 26.3.1", "known_error": "In our tests on 28 metals, its plasma frequencies missed the measured ones by 13% in the median and were mostly too high, most of all in the magnets Fe and FeSn, at 1.7 and 2.6 times the measured."}, "notes": ["BoltzTraP2 interpolated the bands from 663 irreducible k-points. The sums over the Fermi surface are at 300 K, without spin–orbit coupling. The plasma frequency is Drude's, unscreened. All electrons are taken to have one mean free path λ, which isn't calculated. Correlations that make electrons heavier are left out."], "values": {"plasma_frequency_eV": 2.47, "rms_fermi_velocity_1e5_m_per_s": 5.48, "resistivity_times_mean_free_path_1e-16_ohm_m2": 45.2, "lowest_plasma_frequency_eV": 2.29, "highest_plasma_frequency_eV": 2.55, "resistivity_times_mean_free_path_along_best_axis_1e-16_ohm_m2": 42.7, "resistivity_times_mean_free_path_along_worst_axis_1e-16_ohm_m2": 51.1}, "structure": {"cell": {"a": 3.768, "c": 18.606}, "sites": [["Mg", "3a", 0, 0, 0], ["Zr", "3b", 0, 0, 0.5], ["P", "6c", 0, 0, 0.2485]], "relaxed_in": "r²SCAN", "starting_structure": "a calculated one from the Alexandria database"}, "ground_state": {"method": "r²SCAN", "program": "dft", "energy_above_hull_meV_per_atom": 55, "magnetic_order": "none"}, "notes_on_the_results": {"notes": ["The plasma frequency is 2.55 eV in the ab plane and 2.29 along c, with a root mean square of 2.47. On their own k-mesh, these sums have 0.15 states per eV and atom at the Fermi level.", "The resistivity times λ is 42.7 × 10⁻¹⁶ Ω m² in the ab plane and 51.1 along c, with a harmonic mean of 45.2."]}, "run_times": {"this_property": ["r²SCAN single point with band energies, 5 runs (4 atoms, 784 k-points): from 5 s (bands at 98 k-points) to 18 s (bands at 290 k-points) on 4 vCPUs, summing to 52 s.", "BoltzTraP2, band interpolation and Boltzmann transport, 3 runs (4 atoms, 4 bands): from 6 s (98 irreducible k-points) to 8 s (290 irreducible k-points) on 4 vCPUs (Intel Xeon), summing to 20 s.", "Together these used 4.8 vCPU-minutes."]}}